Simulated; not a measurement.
{"formula": "Ag2MnAsS4", "space_group": "I-4", "property": "magnetic moments under pressure", "method": {"name": "r²SCAN, from cells of slightly less and more volume with the shape and atoms relaxed, at 0 K", "program": "dft", "known_error": "In our tests of r²SCAN on three strongly magnetic metals, the net moment's fall with pressure was within 12% of the measured one in two of them, but three times too small in YFe₂, and in 29 crystals whose d ln m/d ln V was 1 or more, another meta-GGA found no magnetic order in half, and typically differed by a factor of two in the rest."}, "notes": ["The remaining notes are on the crystal's structure and ground state.", "r²SCAN can give a metal moments that are too large, or that the real one lacks, and can choose the wrong order."], "caution": "Some of these results are doubtful; see the notes after them.", "values": {"log_moment_slope_with_log_volume": 0.42, "hydrostatic_bulk_modulus_GPa": 57.3}, "structure": {"cell": {"a": 5.769, "c": 10.862}, "sites": [["Ag", "2a", 0, 0, 0], ["Ag", "2c", 0, 0.5, 0.25], ["Mn", "2b", 0, 0, 0.5], ["As", "2d", 0, 0.5, 0.75], ["S", "8g", 0.2209, 0.2527, 0.625]], "relaxed_in": "r²SCAN", "starting_structure": "a calculated one from the Alexandria database"}, "ground_state": {"method": "r²SCAN", "program": "dft", "energy_above_hull_meV_per_atom": 89, "magnetic_order": "ferromagnetic"}, "notes_on_the_results": {"notes": ["With 2% less and more volume (steps of 0.02 in ln V), and the shape and atoms relaxed, in the same magnetic order, the pressure changes by +1.20 and −1.10 GPa, which is a bulk modulus of 57.3 GPa. Each 1% of volume changes a by 0.28% and c by 0.45%.", "The integral of the spin density's size, which is 0.65 μB per atom, changes by −0.87% when squeezed and by +0.83% when stretched, so d ln m/d ln V is 0.42. The net moment doesn't change.", "Its elastic constants didn't settle whether the structure is mechanically stable, and these results are for it with its symmetry kept.", "The remaining notes are on the crystal's structure and ground state.", "The Mn ions lie on a symmetry axis and, by a rough count from the net moment, may have their d level partly filled, and no run started from a Jahn–Teller distortion that alternates from ion to ion. So r²SCAN could have missed a gap that needs such a distortion, or an order of the orbitals or charges.", "The ground state's bands, in r²SCAN, touch or overlap only slightly, and that functional can close a real gap."]}, "run_times": {"this_property": ["r²SCAN relaxation in a fixed cell, 7 runs (8 atoms, 576 k-points, spin-polarised): from 21 s (2 steps) to 39 s (1 step) on 16 vCPUs (AMD EPYC), summing to 3.0 min."]}}